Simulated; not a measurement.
{"formula": "Mg8Ag2In", "space_group": "Imm2", "property": "plasma frequency and Fermi velocity", "method": {"name": "r²SCAN", "program": "The DFT code and BoltzTraP2 26.3.1", "known_error": "In our tests on 28 metals, its plasma frequencies missed the measured ones by 13% in the median and were mostly too high, most of all in the magnets Fe and FeSn, at 1.7 and 2.6 times the measured."}, "notes": ["BoltzTraP2 interpolated the bands from 1938 irreducible k-points. The sums over the Fermi surface are at 300 K, without spin–orbit coupling. The plasma frequency is Drude's, unscreened. All electrons are taken to have one mean free path λ, which isn't calculated. Correlations that make electrons heavier are left out."], "values": {"plasma_frequency_eV": 5.45, "rms_fermi_velocity_1e5_m_per_s": 8.91, "resistivity_times_mean_free_path_1e-16_ohm_m2": 15.6, "lowest_plasma_frequency_eV": 4.92, "highest_plasma_frequency_eV": 6.08, "resistivity_times_mean_free_path_along_best_axis_1e-16_ohm_m2": 13.1, "resistivity_times_mean_free_path_along_worst_axis_1e-16_ohm_m2": 18.1}, "structure": {"cell": {"a": 4.737, "b": 14.146, "c": 6.926}, "sites": [["Mg", "2a", 0, 0, 0], ["Mg", "2b", 0, 0.5, 0.2105], ["Mg", "4d", 0, 0.1647, 0.6858], ["Mg", "4d", 0, 0.2034, 0.1419], ["Mg", "4d", 0, 0.3794, 0.8444], ["Ag", "4d", 0, 0.3404, 0.4419], ["In", "2a", 0, 0, 0.421]], "relaxed_in": "r²SCAN", "starting_structure": "a calculated one from the Alexandria database"}, "ground_state": {"method": "r²SCAN", "program": "dft", "energy_above_hull_meV_per_atom": 34, "magnetic_order": "none"}, "notes_on_the_results": {"notes": ["The plasma frequency is 6.08 eV along a, 5.28 along b and 4.92 along c, with a root mean square of 5.45. On their own k-mesh, these sums have 0.30 states per eV and atom at the Fermi level.", "The resistivity times λ is 13.1 × 10⁻¹⁶ Ω m² along a, 16.5 along b and 18.1 along c, with a harmonic mean of 15.6.", "The remaining notes are on the crystal's structure and ground state.", "The crystal's relaxation began in space group C2 with 11 atoms in the primitive cell, and ended within 0.03 Å of the higher symmetry of space group Imm2."]}, "run_times": {"this_property": ["r²SCAN single point with band energies, 8 runs (11 atoms, 192 k-points): from 16 s (bands at 95 k-points) to 46 s (bands at 969 k-points) on 16 vCPUs (AMD EPYC), summing to 4.3 min.", "BoltzTraP2, band interpolation and Boltzmann transport, 4 runs (11 atoms, 7 bands): from 9 s (270 irreducible k-points) to 45 s (1,938 irreducible k-points) on 4 vCPUs (AMD EPYC), summing to 78 s.", "Together these used 74 vCPU-minutes."]}}